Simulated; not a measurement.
{"formula": "YPt2Zn9", "space_group": "I4_1/amd", "property": "Bader charges", "method": {"name": "r²SCAN, with Bader's analysis of the density", "program": "our DFT code", "known_error": "In our tests on over 100 crystals, our DFT code's and VASP's mean charges of an element differed by 0.01 e in the median, and by about 0.3 e at most, in perchlorates, where our DFT code's match a calculation with all the electrons."}, "notes": ["Sites are numbered by element in the order of the structure's list, and are given only where an element's atoms differ by 0.05 e or more.", "A Bader charge is not an oxidation state: in a salt it's usually smaller, and in an alloy it also counts how the atoms share the space.", "Our own script averages the atoms' charges, and gives any maximum of the density on a bond between two like atoms of a non-metal or metalloid to those atoms.", "Electrons between the atoms, as in an electride, count as an atom's unless the density has a maximum there.", "The values leave out spin–orbit coupling."], "structure": {"origin_choice": 2, "cell": {"a": 10.449, "c": 6.845}, "sites": [["Y", "4a", 0, 0.75, 0.125], ["Pt", "8d", 0, 0, 0.5], ["Zn", "4b", 0, 0.25, 0.375], ["Zn", "32i", 0.121, 0.0428, 0.1755]], "relaxed_in": "r²SCAN", "starting_structure": "a calculated one from the Alexandria database"}, "values": {"mean_charges_e": {"Y": 1.71, "Pt": -1.25, "Zn": 0.09}, "charges_of_unlike_sites_e": {"Zn1": 0.38, "Zn2": 0.05}, "mean_basin_volumes_Å3": {"Y": 17.0, "Pt": 21.6, "Zn": 14.1}}, "ground_state": {"method": "r²SCAN", "program": "our DFT code", "energy_above_hull_meV_per_atom": 22, "magnetic_order": "none"}, "run_times": {"this_property": ["Our DFT code, r²SCAN single point with Bader charges (24 atoms, 256 k-points): 40 s on 16 vCPUs (Intel Xeon)."]}}